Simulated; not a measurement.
{"formula": "Sc4FeBi", "space_group": "C2/c", "property": "orbital make-up of the electronic states", "method": {"name": "r²SCAN, with Löwdin's projections of the states", "program": "our DFT code", "known_error": "In our tests on 61 crystals, our DFT code and VASP agreed within 0.05 eV on a centre and 1 point on a share nine times in ten, but another choice of orbitals often changes a share by 10 to 60% of itself, and typically moves a centre by 0.1 eV, or by 0.3 for an early metal's d and 0.7 for a metal's p."}, "notes": ["Our DFT code projects the states on free atoms' orbitals, made orthogonal by Löwdin's method, and our own script averages over energy, so counts and shares are approximate.", "A shell's centre is the mean energy of the middle 80% of its filled states, over all its element's atoms, and its marks are the means around their 10% and 90% points. Its count includes its share of the bonds, so a formally empty shell has one too.", "Energies are from the Fermi level, and states are counted down to −12 eV, or −17 for Sc 3d, Bi 6s and Bi 6p. A shell may have gaps between its marks, so its centre is a mean and needn't be a level. Weight in a distant band can pull a mark far out, and the centre too.", "Densities of states are of both spins, and are converged to about 5%, except beside narrow peaks and in dips. Those at the Fermi level are averaged over about 0.1 eV, so beside a steep edge they take in its tail.", "The rest of the states lies in shells that aren't named, such as most elements' outer s, or in no orbital, as between the atoms. Most metals' empty p shells aren't projected on, so their neighbours' counts and shares take in part of that weight.", "The d shell of Sc is wide enough to take in part of the neighbours' states, so its weight in the filled states and at the Fermi level can be too high.", "These states are calculated without spin–orbit coupling, which would split Bi 6p.", "The remaining notes are on the crystal's structure and ground state.", "r²SCAN puts the magnetic metals Cr, Fe and Co too low in energy beside many of their compounds, so one that has been made can seem unstable, most of all where that element is among its competing phases.", "r²SCAN can give a metal moments that are too large, or that the real one lacks, and can choose the wrong order."], "values": {"filled_shells": {"Sc 3d": {"electrons_per_atom": 1.9, "centre_eV": -1.43, "lower_mark_eV": -3.5, "upper_mark_eV": -0.3}, "Fe 3d": {"electrons_per_atom": 6.9, "centre_eV": -2.19, "lower_mark_eV": -3.1, "upper_mark_eV": -0.8}, "Bi 6s": {"electrons_per_atom": 1.7, "centre_eV": -11.53, "lower_mark_eV": -11.8, "upper_mark_eV": -9.6}, "Bi 6p": {"electrons_per_atom": 4.0, "centre_eV": -3.19, "lower_mark_eV": -4.5, "upper_mark_eV": -1.5}}, "states_at_the_fermi_level_per_eV_per_atom": 0.55, "mean_states_per_eV_per_atom_in_ranges_from_the_fermi_level": {"−1.5 to 0 eV": 0.87, "−0.3 to 0 eV": 0.73, "0 to 0.3 eV": 0.64, "0 to 1.5 eV": 1.15}, "shares_at_the_fermi_level_percent": {"Sc 3d": 66, "Fe 3d": 12, "Bi 6p": 3, "the rest": 18}, "states_at_the_fermi_level_per_eV_per_atom_of_its_element": {"Sc 3d": 0.54, "Fe 3d": 0.4, "Bi 6s": 0.011, "Bi 6p": 0.11}}, "structure": {"cell": {"a": 8.355, "b": 12.643, "c": 5.585, "beta": 112.22}, "sites": [["Sc", "8f", 0.106, 0.1666, 0.0643], ["Sc", "8f", 0.2258, 0.4268, 0.3555], ["Fe", "4e", 0, 0.9996, 0.25], ["Bi", "4e", 0, 0.6276, 0.25]], "relaxed_in": "r²SCAN", "starting_structure": "a calculated one from the Alexandria database"}, "ground_state": {"method": "r²SCAN", "program": "our DFT code", "energy_above_hull_meV_per_atom": 62, "magnetic_order": "ferrimagnetic"}, "notes_on_the_results": {"notes": ["Within 1.5 eV of the Fermi level the density of states, per eV and atom and averaged over about 0.1 eV, is highest (1.53) at +1.10 eV. Within 1.5 eV of the Fermi level it is lowest (0.53) at +0.05 eV."]}, "run_times": {"this_property": ["Our DFT code, r²SCAN single point with density of states (12 atoms, 252 k-points, 1,300-point k-mesh for the density of states, spin-polarised): 2.1 min on 16 vCPUs (AMD EPYC)."]}}